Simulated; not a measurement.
{"formula": "ZrRuPdGa", "space_group": "I-4m2", "property": "relaxed structure and formation energy", "method": {"name": "r²SCAN", "program": "dft", "known_error": "On alloys and other crystals with few anions or none in our tests, it missed measured formation enthalpies by 0.05 eV per atom and volumes by 1.5% on average. Its competing phases and elements may have used any of our builds. Put on one zero, their energies agreed within 0.13 meV per atom in nine of ten, but about one magnetic run in fifty ended in another state."}, "notes": ["A learned potential took the relaxation's first steps, and DFT finished it. No distortion of lower symmetry was looked for, except any that an order of spins or orbitals brings, so the crystal may be unstable against one.", "The hull is built from a list of measured and predicted phases of these elements, in the same method. Most of those were relaxed by a learned potential and then loosely by DFT, which in a few left the potential's cell as it was.", "In our tests the cohesive energies of 22 transition metals missed by 0.4 eV per atom on average, and a compound carries its elements' errors in proportion.", "The states at the Fermi level are averaged over about 0.1 eV.", "Our list of phases has no other structure of this formula, so none was compared."], "values": {"formation_energy_eV_per_atom": -0.668, "energy_above_hull_meV_per_atom": 42, "cohesive_energy_eV_per_atom": 5.4, "band_gap_eV": 0.0, "states_at_fermi_level_per_eV_per_atom": 0.27, "unenhanced_sommerfeld_coefficient_mJ_per_K2_per_mol_of_atoms": 0.64, "density_g_per_cm3": 9.67, "volume_Å3_per_atom": 15.82, "magnetic_order": "none", "dimensions_of_bonding": 3, "is_polar": false, "nearest_neighbours_Å": {"Ru–Ga": 2.76, "Zr–Pd": 2.76, "Zr–Ru": 2.76}, "neighbours": {"Zr": "4 Ru at 2.76 Å, 4 Pd at 2.76 Å and 4 Ga at 3.00 Å [cuboctahedron]", "Ru": "4 Zr at 2.76 Å, 4 Ga at 2.76 Å and 4 Pd at 3.00 Å [cuboctahedron]", "Pd": "4 Zr at 2.76 Å, 4 Ga at 2.76 Å and 4 Ru at 3.00 Å [cuboctahedron]", "Ga": "4 Ru at 2.76 Å, 4 Pd at 2.76 Å and 4 Zr at 3.00 Å [cuboctahedron]"}, "lowest_mixture_of_other_formulas": [{"formula": "Zr3Ru4Ga", "space_group": "R-3m", "share_of_atoms": 0.333, "formation_energy_eV_per_atom": -0.683, "structure_is_by_analogy": true}, {"formula": "PdGa", "space_group": "P2_13", "share_of_atoms": 0.25, "formation_energy_eV_per_atom": -0.656, "structure_is_from": "the Materials Project"}, {"formula": "ZrRuGa", "space_group": "P-62m", "share_of_atoms": 0.25, "formation_energy_eV_per_atom": -0.709, "structure_is_by_analogy": true}, {"formula": "ZrPd3", "space_group": "P6_3/mmc", "share_of_atoms": 0.167, "formation_energy_eV_per_atom": -0.847, "structure_is_from": "the Materials Project"}], "energy_above_that_mixture_meV_per_atom": 42}, "structure": {"cell": {"a": 4.239, "c": 7.043}, "sites": [["Zr", "2a", 0, 0, 0], ["Ru", "2c", 0, 0.5, 0.25], ["Pd", "2d", 0, 0.5, 0.75], ["Ga", "2b", 0, 0, 0.5]], "relaxed_in": "r²SCAN", "before_relaxation": {"source": "a calculated one from the Alexandria database", "space_group": "I-4m2", "cell": {"a": 4.281, "c": 7.082}, "sites": [["Zr", "2a", 0, 0, 0], ["Ru", "2c", 0, 0.5, 0.25], ["Pd", "2d", 0, 0.5, 0.75], ["Ga", "2b", 0, 0, 0.5]]}}, "notes_on_the_results": {"notes": ["The formation energy is relative to ω-Zr (lower in r²SCAN than its usual form), hcp Ru, fcc Pd (ferromagnetic in r²SCAN, unlike the real metal; the moments lower that metal by about 10 meV per Pd atom) and α-Ga.", "No lower state came from starting with parallel or opposed spins."]}, "run_times": {"relaxation_and_ground_state": ["The learned potential PET-MAD, first guess at the structure, which DFT may not use (4 atoms): 12 s on 4 vCPUs (AMD EPYC).", "r²SCAN single point, 7 runs: from 7 s (4 atoms, 600 k-points, light settings) to 28 s (8 atoms, 300 k-points, spin-polarised, light settings) on 4 vCPUs (AMD EPYC), summing to 1.7 min.", "r²SCAN single point (8 atoms, 300 k-points, spin-polarised, light settings): 13 s on 16 vCPUs (AMD EPYC).", "r²SCAN relaxation (4 atoms, 600 k-points, 6 steps): 15 s on 4 vCPUs (AMD EPYC).", "r²SCAN relaxation (4 atoms, 3,456 k-points, 5 steps): 13 s on 16 vCPUs (AMD EPYC).", "r²SCAN single point with band energies (4 atoms, 9×9×9 k-mesh, bands at 301 k-points): 17 s on 4 vCPUs (AMD EPYC).", "Together these used 17 vCPU-minutes."]}}